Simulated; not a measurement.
{"what": "Modifying a surface, as before an etch: added HF, on amorphous Si₂N₂O with 1.7 NH₂, 3.4 OH and 3.4 NH per nm²", "coverage": "1 HF molecule in the cell, which is 0.8 per nm²", "series": "The coverage changes, through 1, 2, 4, 6 and 8 in the cell.", "method": "Plane-wave PAW DFT in our DFT code, with a smooth cutoff centred on 570 eV, a Γ-centred 2×2 mesh, a dipole correction, and Gaussian smearing of 0.02 eV, extrapolated to zero. Slabs and gases were relaxed in r²SCAN+rVV10. RPBE, rev-vdW-DF2 and HSE06 are single points on the r²SCAN+rVV10 structures and lattice, and of those only rev-vdW-DF2 has dispersion. The cell keeps the untreated lattice, so a modified layer can be strained. Energies have no zero-point, thermal or spin–orbit terms, and none is a barrier. Each slab's energy had a search for lower electronic states, spin-polarised ones included (a lighter one in HSE06). Each gas is the lowest of a few shapes, in each functional's own lowest spin, which needn't be the measured ground state.", "starting_surface": "H₂₄N₃₈O₁₈Si₃₅, over 117.8 Å². The slab was cut from a glass that learned NEP potentials quenched from the melt, and that r²SCAN+rVV10 relaxed to zero stress. Its lower part is held, and the cut bonds there are capped with H. The learned PET-MAD-S 1.6 annealed both the glass and the slab's top, and r²SCAN+rVV10 then chose among several forms. This is one patch of 1.2 nm² of one glass, whose sites differ from each other and from other patches'. Its top has tetrahedra that share an edge, which may be unusually reactive.", "search": "Basin hopping with short anneals, on the learned potentials PET-MAD-XS and PET-MAD-S (1.6), which have no spin, tried 3,749 structures, with the added atoms on the surface, in its bonds and beneath it. The lowest structures at a neighbouring coverage (after a further search) and with other added elements were also tried here, first on a learned potential. The structure shown was missed by this coverage's own search, and found by a further search from a neighbouring coverage's lowest. The surface's own atoms could move, but none was added or lost. A structure didn't count if a molecule had come off (but for a hydride that hydrogen bonds hold), if two like added atoms had bonded, if one lay among the held atoms, or if it stood over 6 Å above the starting top. DFT calculated 15 of them and relaxed 10, with PET-MAD-S choosing the optimiser's steps. The lowest in this cell needn't be the real surface's form, nor one that it can reach.", "known_errors": "This surface's values haven't been checked against measurements. On elemental metals, r²SCAN+rVV10 overbound 14 measured adatoms by a mean 12% of their bonds (0.41 eV), and RPBE erred by 5%. Against nine measured enthalpies of reactions among main-group gases, the bare electronic energies were off by a mean 2% (0.16 eV) in r²SCAN+rVV10, 8% in RPBE, 5% in rev-vdW-DF2 and 2% in HSE06. Against four of tungsten's fluorides, which also lack spin–orbit coupling, r²SCAN+rVV10 overbound by a mean 7% (0.9 eV). Removal energies haven't been checked against measurements, and aren't etch rates. They can jump by several eV between coverages, with how well the hole heals. Of about 1,600 whose remaining atoms another calculation also reached, a fifth were over 10% lower with the rest in its lowest known form. RPBE's removal energies can be far below the others'. In one test each on Si, TiN and HfO₂, relaxing the slabs in RPBE at its own volume raised them by 1, 5 and 19% (up to 0.65 eV), which closed under a fifth of that difference. A second search, twice as hard and from another seed, ended over 0.05 eV a cell above or below the first in 3 of 78 plain overlayers, and in 33 of 76 rebuilt layers. Those 33 differed by a median 3% of the mean reaction energy (0.04 eV), and four by over 10%. On the same structures and one k-point, VASP differed from our DFT code by a mean 0.7% in both 173 reaction energies (0.01 eV) and 100 removal energies (0.03 eV). Lower structures can still have been missed. A rebuilt layer's shift of levels depends on the structure that its search ended in, which all the methods share. In 76 such layers a second search moved it by a mean 22% (0.24 eV) in r²SCAN+rVV10, and by up to 2 eV, with a change of sign. It moved 78 plain overlayers' shifts by a mean 4%, and seven of those by 0.05 to 0.5 eV.", "lowest_structure_in_r²SCAN+rVV10": "Back bonds broken in the cell: 3. Added atoms that lie beneath a neighbour, other than H on N, O or a halogen: 0. Atoms other than H, N, O, S and halogens that lie over 1.2 Å from the starting places that they best match: 2 Si (up to 1.4 Å). Still whole: 0 of the 1 HF.", "reaction_energies_eV (negative is downhill)": [{"reaction": "HF(g) → HF(surface, split or whole)", "methods_on_its_sign": "they agree"}], "taking_off_an_atom": {"about": "The energy to take one atom of the surface into the gas, alone or with ligands from within 5 Å. PET-MAD-S ranked up to 12 unlike atoms that have enough within that reach, mostly with only their own and the nearest others, and DFT relaxed what the easiest of those left behind. That had no further search, so each value is an upper bound on its reaction's energy in this cell. A lone atom was taken from a modified site. Bonds and moves are net changes, since a like atom can drop into the hole. Only these products were tried.", "from_this_surface": [{"leaves_as": "NH₃(g)", "its_unpaired_electrons_in_r²SCAN+rVV10": 0, "energy_eV": {"RPBE": 3.83, "rev-vdW-DF2": 4.21, "HSE06": 4.42}, "methods_on_the_sign": "they agree", "bonds_cut": {"Si–N": 1, "O–H": 1}, "its_ligands": "It had 2 of its 3 ligands, and took 1 from other atoms.", "atoms_tried": 8, "largest_move_of_the_rest_Å": 1.43, "with_the_rest_in_its_lowest_known_form": {"about": "Another calculation reached a lower structure of the remaining atoms, by taking NH₃ off the surface with added HF (1 in the cell), in another structure of that surface. Getting there from this one may take several hops, which weren't calculated.", "energy_eV": {"r²SCAN+rVV10": 3.98, "RPBE": 3.57, "rev-vdW-DF2": 3.73, "HSE06": 3.97}}}, {"leaves_as": "H₂O(g)", "its_unpaired_electrons_in_r²SCAN+rVV10": 0, "energy_eV": {"RPBE": 3.03, "rev-vdW-DF2": 3.46, "HSE06": 3.48}, "methods_on_the_sign": "they agree", "bonds_cut": {"Si–O": 1, "N–H": 1}, "its_ligands": "It had 1 of its 2 ligands, and took 1 from other atoms.", "atoms_tried": 7, "largest_move_of_the_rest_Å": 1.18, "with_the_rest_in_its_lowest_known_form": {"about": "Another calculation reached a lower structure of the remaining atoms, as the surface with OH replaced by F (1 in the cell). Getting there from this one may take several hops, which weren't calculated.", "energy_eV": {"r²SCAN+rVV10": 2.21, "RPBE": 1.61, "rev-vdW-DF2": 2.06, "HSE06": 1.91}}}]}, "the_modified_layer": {"about": "All in r²SCAN+rVV10, as means over each group. For the surface's own atoms, two numbers are the values before and after the modification. Bonds are judged by distance. A back bond joins two of the starting surface's atoms, other than H and terminal groups, and counts as broken once it's 25% longer or another atom has gone into it. ICOHP (more negative for a stronger covalent bond, and not a bond energy) and the bond order ICOBI come from our DFT code's own, still provisional projection, and compare only between bonds of the same elements. Bader's charges are left out where their basins are in doubt. Löwdin's depend on the projection, and show only trends.", "added_atoms": [{"atoms": "1 F, bonded to 1 Si", "height_over_those_Å": 1.31, "Bader_charge_e": -0.88, "Löwdin_charge_e": -0.49, "F–Si": {"length_Å": 1.6, "ICOHP_eV": -8.73, "ICOBI": 0.64}}, {"atoms": "1 H, bonded to 1 N", "height_over_those_Å": 0.52, "Bader_charge_e": 0.44, "Löwdin_charge_e": 0.33, "H–N": {"length_Å": 1.014, "ICOHP_eV": -9.02, "ICOBI": 0.83}}], "lowest_and_highest_added_atom_over_the_starting_top_Å": [-5.1, -0.91], "mean_distance_to_the_nearest_like_added_atom_Å": {"H": 10.79, "F": 10.79}, "the_surface's_atoms": [{"atoms": "1 N, bonded to 1 H of the added atoms", "rise_Å": -0.22, "Bader_charge_e": [-2.37, -2.03], "change_of_Löwdin_charge_e": 0.04, "back_bonds_an_atom": {"before": 3.0, "kept": 2.0, "broken": 1.0}, "kept_back_bonds": {"to": "Si", "length_Å": [1.753, 1.695], "ICOHP_eV": [-8.3, -8.77], "ICOBI": [0.836, 0.835]}}, {"atoms": "1 Si, bonded to 1 F of the added atoms", "rise_Å": 0.52, "Bader_charge_e": [3.25, 3.29], "change_of_Löwdin_charge_e": 0.11, "back_bonds_an_atom": {"before": 3.0, "kept": 2.0, "broken": 1.0}, "kept_back_bonds": {"to": "N, O", "length_Å": [1.7, 1.689], "ICOHP_eV": [-8.08, -8.43], "ICOBI": [0.747, 0.771]}}], "broken_back_bonds_in_the_cell": 3}, "levels_eV": {"about": "The edges are the highest filled and lowest empty levels on the mesh, from the vacuum over the top face. The whole slab's are often states of its untreated back, so the upper half's take only levels with a third or more of their weight above about the starting slab's middle, and can jump by 1 eV or more as a level crosses that share. They are a thin slab's, which may be surface states, and aren't the bulk's ionisation energy or electron affinity.", "edges": {"r²SCAN+rVV10": {"before": {"whole_slab": [-5.57, -1.13], "upper_half": [-5.91, -1.12]}, "after": {"whole_slab": [-5.73, -1.32], "upper_half": [-6.06, -1.12]}}, "HSE06": {"before": {"whole_slab": [-6.23, -1.02], "upper_half": [-6.58, -1.02]}, "after": {"whole_slab": [-6.39, -1.12], "upper_half": [-6.74, -1.12]}}}}, "other_structures": {"others_that_r²SCAN+rVV10_relaxed_to_within_0.01_to_0.2_eV_a_cell": 4, "some_with_other_sites_or_bonds (which needn't be the next lowest)": [{"r²SCAN+rVV10_energy_above_this_one_eV_a_cell": 0.03, "added_atoms": "1 F bonded to 1 Si; 1 H bonded to 1 N. Broken bonds of the surface's own: 2."}, {"r²SCAN+rVV10_energy_above_this_one_eV_a_cell": 1.28, "added_atoms": "1 F bonded to 1 Si; 1 H bonded to 1 N. Broken bonds of the surface's own: 0."}]}, "structure": {"about": "Relaxed in r²SCAN+rVV10, in Cartesian Å, and without its 35 deepest atoms.", "cell": [[10.922, 0.0, 0.0], [0.068, 10.791, 0.0], [0.0, 0.0, 31.0]], "added": ["F 6.32 5.72 12.81", "H 1.22 4.66 8.62"], "others": ["H 6.09 2.90 13.78", "H 6.17 1.26 13.50", "N 6.27 2.18 13.10", "H 9.01 5.73 12.99", "H 9.80 0.27 12.96", "O 10.73 0.50 12.88", "H 2.47 6.95 12.80", "O 2.81 4.19 12.73", "H 2.90 10.63 12.48", "H 3.39 3.46 12.44", "H 8.15 8.08 12.10", "O 7.35 8.61 12.01", "N 8.83 5.67 12.00", "O 0.79 8.94 12.00", "N 2.27 6.72 11.84", "N 2.29 0.35 11.80", "H 0.25 3.70 11.74", "Si 0.74 10.55 11.73", "Si 2.15 5.04 11.52", "Si 7.17 5.38 11.50", "Si 5.97 2.44 11.45", "H 4.29 7.56 11.43", "N 0.49 4.62 11.38", "O 6.67 3.88 11.07", "N 4.76 8.36 11.02", "N 4.30 2.44 10.96", "Si 1.37 7.84 10.93", "Si 10.11 5.57 10.82", "Si 6.42 8.24 10.71", "O 6.57 1.15 10.66", "Si 3.22 1.08 10.58", "H 9.99 1.81 10.33", "O 10.88 0.02 10.30", "N 6.73 6.55 10.29", "N 0.08 6.96 10.16", "O 3.00 4.78 10.10", "O 10.30 2.55 9.81", "N 2.31 8.66 9.73", "N 4.28 10.75 9.72", "Si 3.53 3.30 9.67", "Si 3.98 9.03 9.66", "N 2.23 2.16 9.65", "N 9.01 5.20 9.52", "Si 5.89 0.27 9.44", "N 6.59 9.43 9.41", "Si 7.86 6.38 9.03", "N 8.69 7.90 9.01", "H 9.16 4.34 9.01", "Si 0.73 2.38 8.88", "Si 10.51 10.62 8.72", "Si 10.31 7.60 8.71", "N 8.83 10.73 8.58", "Si 7.94 9.23 8.34", "O 4.43 3.22 8.33", "N 0.09 9.05 8.22", "O 4.39 8.34 8.17", "N 0.81 3.90 8.10", "Si 1.76 8.74 8.09", "N 6.28 1.13 7.96", "N 0.43 1.02 7.85", "O 4.77 5.85 7.49", "O 10.31 6.62 7.38", "N 2.08 7.21 7.37", "N 7.49 6.29 7.37", "Si 5.52 2.56 7.31", "Si 7.79 0.55 7.28", "O 2.40 9.98 7.26", "Si 3.82 7.16 7.20", "N 6.66 3.81 6.98", "Si 6.14 5.45 6.72", "N 7.67 9.68 6.63", "Si 1.46 0.43 6.60", "Si 0.16 4.26 6.59", "Si 9.00 6.09 6.55", "N 9.36 4.45 6.44", "N 8.50 1.68 6.30", "Si 8.11 3.36 6.13", "O 2.59 1.44 6.07", "O 4.87 2.33 5.83", "Si 1.85 6.82 5.67"]}, "run_times": ["r²SCAN+rVV10 relaxation of the starting surface in our DFT code, with other functionals' single points (115 atoms): 986 s on 16 vCPUs (Intel Xeon).", "r²SCAN+rVV10 relaxations of a gas in our DFT code, with other functionals' single points, 3 runs (2 to 4 atoms): 56 to 1,851 s each on 8 vCPUs (AMD EPYC).", "r²SCAN+rVV10 relaxations with the treatment undone, in our DFT code (115 atoms): 775 s on 16 vCPUs (Intel Xeon 6975P-C).", "HSE06 single points in our DFT code, from r²SCAN+rVV10's states, 2 runs (115 to 117 atoms): 30 to 62 s each on one H100.", "basin hopping on the learned potentials PET-MAD-XS and PET-MAD-S (1.6), 3 runs (117 atoms): 1,260 to 1,477 s each on 16 vCPUs (AMD EPYC, Intel Xeon).", "r²SCAN+rVV10 relaxations of a coverage's candidates in our DFT code, with other functionals' single points, 2 runs (117 atoms): 585 to 1,809 s each on 16 vCPUs (Intel Xeon, Intel Xeon 6975P-C).", "relaxations with a learned potential, and not DFT (117 atoms): 2 s on one shared H100.", "r²SCAN+rVV10 relaxations of the surfaces that products leave behind, in our DFT code, with other functionals' single points (114 atoms): 1,887 s on 16 vCPUs (Intel Xeon)."]}